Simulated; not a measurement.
{"formula": "Bi2Se3", "space_group": "C2/m", "property": "point defect", "of": {"defect": "N on Se's site", "site": ["Se", "4i", 0.1705, 0, 0.1391]}, "method": {"name": "r²SCAN+rVV10 supercell at one k-point, searched from several starting structures in PBEsol, corrected for its size, and set against HSE06's band edges", "program": "VASP 6.6.1, with our DFT code for the band edges and the permittivity, and pydefect 0.10.1 for the correction", "known_error": "Twenty-four acceptors' levels were 0.26 eV from measured ones on average, and mostly too deep; formation energies were 0.5 eV off for Schottky and Frenkel pairs, nearly all in halides, and a like calculation of neutral oxygen vacancies was 0.8 eV off."}, "notes": ["Charges from +1 to −1 were calculated, in a supercell of 50 atoms whose images lie 9.6 Å apart. There, at one mean-value k-point, away from Γ, VASP relaxed nine defect structures with PBEsol, and then, with r²SCAN+rVV10, the best at each charge that the defect held. A relaxation stops, often at its first step in the second functional, once it is predicted to gain under 4 meV more in the first or 8 meV in the second, and that gain is counted. One that runs out of steps may have up to 50 meV left. The size correction (after Kumagai and Oba) uses a static permittivity of 14 to 81 by axis. Of three sites it is on the one that is lowest at a charge of −1, by 0.20 and 0.68 eV in PBEsol. Its other charges were started only there, and on another site its levels may differ.", "N₂ is taken as no richer than at 1000 K and 1 bar, and all else is at 0 K.", "Only the nearest neighbours are listed, so longer bonds may be left out.", "The remaining notes are on the crystal's structure and ground state.", "The ground state's two gaps alone don't show whether spin–orbit coupling has inverted the bands.", "Without spin–orbit coupling, the gap in r²SCAN+rVV10 of a compound of Pb, Bi or Po can be far wider than the real one, as it is in PbTe and Bi₂Te₃.", "With spin–orbit coupling a gap in r²SCAN+rVV10 is usually too narrow, unless the bands are inverted, so it needn't be nearer the real one than the gap without."], "values": {"host_band_gap_eV": 0.84, "stable_charges": [1, -1], "transition_levels": [{"charges": "+1/-1", "above_valence_band_eV": 0.5, "below_conduction_band_eV": 0.35}], "formation_energy_with_fermi_level_at_valence_band_top_eV": {"+1": 2.62, "-1": 3.62}, "formation_energy_with_fermi_level_in_mid_gap_eV": 3.05, "growth_for_these_energies": {"favours_the_defect": "most", "chemical_potentials_from_elements_at_0_K_eV": {"N": -1.03, "Se": -0.34}, "in_equilibrium_with": ["N₂ gas at 1000 K and 1 bar", "solid Bi₈Se₉ from the Materials Project"]}}, "structure": {"cell": {"a": 14.923, "b": 4.044, "c": 9.557, "beta": 93.8}, "sites": [["Bi", "4i", 0.0217, 0, 0.2916], ["Bi", "4i", 0.2331, 0, 0.6989], ["Se", "4i", 0.1705, 0, 0.1391], ["Se", "4i", 0.3597, 0, 0.5049], ["Se", "4i", 0.4323, 0, 0.1439]], "relaxed_in": "r²SCAN+rVV10", "starting_structure": "a calculated one from the Materials Cloud three-dimensional crystals database, as copied in the data set Massive Atomic Diversity"}, "ground_state": {"method": "r²SCAN+rVV10", "program": "our DFT code", "energy_above_hull_meV_per_atom": 62, "magnetic_order": "none"}, "notes_on_the_results": {"notes": ["Aligned by the mean electrostatic potential, HSE06's valence-band top lies 0.17 eV below r²SCAN+rVV10's, and its conduction-band bottom 0.09 eV above r²SCAN+rVV10's, whose gap is 0.59 eV with the supercell's settings. These values leave out spin–orbit coupling, which narrows the ground state's gap by 0.23 eV. Unless it is said below, a deep level stays put while those edges move, so its depth changes by that edge's shift.", "The level (+1/−1) takes more than one electron at once (negative U), and there the charge 0 lies 0.35 eV higher by a hydrogen-like estimate.", "At a charge of −1, it has 3 Bi at 2.23 Å, where Se had 3 Bi at 2.74 to 2.87 Å, and lies 0.6 Å off the site. At a charge of +1, it has 3 Bi at 2.19 to 2.23 Å, where Se had 3 Bi at 2.74 to 2.87 Å, and lies 0.6 Å off the site, and one Se atom has moved 0.9 Å towards the defect's site.", "The remaining notes are on the crystal's structure and ground state.", "The crystal lies 62 meV per atom above another structure of this formula, a measured one (COD 9011965) in space group R-3m."]}, "run_times": {"this_property": ["Our DFT code, r²SCAN single point, 2 runs (10 atoms): 9 s (40 k-points) and 14 s (144 k-points) on 4 vCPUs (AMD EPYC).", "Our DFT code, r²SCAN single point with band energies (10 atoms, 96 k-points, bands at 140 k-points): 14 s on 16 vCPUs (AMD EPYC).", "Our DFT code, r²SCAN single point with band energies, 5 runs (10 atoms): from 15 s (81 k-points, bands at 4 k-points) to 21 s (96 k-points, bands at 39 k-points) on 4 vCPUs (AMD EPYC), summing to 87 s.", "Our DFT code, HSE06 single point with band energies (10 atoms, 60 k-points, bands at 6 k-points): 3.0 min on 16 vCPUs (AMD EPYC).", "Our DFT code, r²SCAN DFPT Γ-point phonons, permittivity and Born charges with their ground state (10 atoms, 144 k-points, further k-points of its own for the field's response): 2.1 min on 16 vCPUs (AMD EPYC).", "pydefect, finite-size charge corrections, 8 runs: 2 to 3 s each on 4 vCPUs, summing to 21 s.", "Its runs, timed or not, include those on the perfect crystal, and any on an element, but not those behind its hull of competing phases."]}}